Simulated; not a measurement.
{"film": "amorphous InGaZnO₄ of low density (5.53 g/cm³)", "defect": "an added H₂ molecule", "series": "H₂ molecules in amorphous InGaZnO₄ of low density (5.53 g/cm³), from site to site", "method": "Plane-wave PAW DFT in our DFT code, at the one k-point (¼, ¼, ¼) and at the film's own fixed lattice. r²SCAN found the structures, with the middle of a smooth cutoff at 330 eV in the searches and then at 540 eV. HSE06, DD-PBE0 and HISS are single points at those structures, at 510 eV. DD-PBE0 has 1/ε∞ = 0.292 of exact exchange, by the film's calculated ε∞, and HISS is a double range-separated hybrid. An even number of electrons was relaxed without spin, and then tested for a lower magnetic state in r²SCAN, but in the hybrids only at saddles with a narrow gap. \"HSE06, relaxed\" is no single point, but has each structure converged again in HSE06. At each charge DFT relaxed starting structures about the site, and for a full shell that stayed there a learned potential proposed more. The lowest form at the site was taken, which needn't be the lowest in the cell. Where hops were searched, it then settled, step by step, into any lower minimum that it reaches with its electrons kept, either over less than 0.2 eV or, if that minimum is no hop away, by a way no higher than its lowest hop. Values are for the settled form unless they say otherwise. Only intact H₂ was searched, and a split pair may lie lower. Its turning is treated as a harmonic vibration, which is crude in a wide void. A formation energy has the Fermi level at the conduction edge, counts O from ½O₂ and H from ½H₂ at rest, and has Kumagai and Oba's correction for a charge's images. A level (q/q′) is the Fermi level at which those charges tie. Levels are counted from the same method's conduction edge in the perfect cell, with its atoms at rest, so a negative one is in the gap and a positive one in the band. That edge is at Γ, from a 2×2×2 mesh. Electrons that spread over more than a quarter of the atoms are the band's, and give no value. Atoms' shares and charges, lengths and harmonic wavenumbers are r²SCAN's. A free energy adds the ideal gas and three modes for each atom that comes or goes, and no other change in the film's vibrations or edges. To see whether the glass itself had relaxed, each full shell's form was undone, with any missing O put back in the best of up to 25 holes. A form one hop away wasn't, and may include such a gain. It's the end of one of the lowest few hops, and others may end lower. In, Ga and Zn count as bonded to O within 2.65, 2.35 and 2.5 Å, and to H within 2.45, 2.2 and 2.25. A bond to O is broken or made if it passes that by 0.15 Å on both sides. Coordinates are in Å from the O, the vacant site, the H or the middle of two H.", "film's_making": "The film is modelled by 8 cubic, periodic and stoichiometric cells of 168 atoms, with no surface and no hydrogen of their own. A learned potential cooled each from a melt, at 10 K/ps from 1,900 to 700 K, in a swollen box that it then released, which left it less dense, with wider voids. r²SCAN relaxed the cells to zero pressure, though a cube keeps a shear stress of about 1 GPa, and aged them: it put a vacancy (neutral, and +2) or a proton at each O, or a hydride beside each metal atom, relaxed, undid that and relaxed again, and kept any form that was over 0.04 eV lower with no O–O or metal–metal bond. A wider search can still find lower ones. A sputtered or ALD film isn't made so, and its structure may differ.", "known_errors": "At 34 sites r²SCAN's search was repeated with twice the effort and another seed. Of their 60 forms, 49 kept their energy within 0.05 eV. Seven came out lower, by up to 0.4 eV (about 30% of r²SCAN's gap), and four higher, by up to 0.75. Forms in five compositions were relaxed again in cells eight times as large, in r²SCAN at the lower cutoff and with no new search. Some bare vacancies then gave their electrons to the band, and fell by 0.4 to 1.5 eV (30% of r²SCAN's gap or more), so the small cell can hold forms that a film wouldn't. They were all three neutral ones whose filled level lay within 0.3 eV of the conduction edge, three of 13 from there to 0.7, and seven of nine at +1 within 0.6, but none of 13 deeper forms. With electrons kept at the defect, 39 levels moved by 0.05 eV (root mean square; 4% of that gap), and 81 formation energies by 0.06, but 20 others, in which more than five atoms move over 0.5 Å, by 0.18 (15%). At the same structures, 16 r²SCAN levels differed in VASP by 0.04 eV, and 40 formation energies by 0.07 (root mean squares; 3 and 5% of the gap). From each method's conduction edge, 29 levels lay on average 0.57 eV higher in r²SCAN than in the RPA with G₀W₀'s edge, and 0.40 higher in HSE06 (19 and 14% of G₀W₀'s gap). DD-PBE0's and HISS's differed from the RPA's by 2 and 5% of it (root mean squares), though their gaps are 17% wider.", "lab_check": "We found no measured energy of H₂ in such a film, so that is unchecked. In crystalline ZnO, r²SCAN's harmonic H–H stretch was 1.4% under the one that measured lines imply.", "cell": {"atoms": "In24 Ga24 Zn24 O96", "side_Å": 13.09, "film's_density_g/cm³": 5.53}, "site": "cell 5, site 94, an O that was chosen beside its cell's widest void", "cell's_gap_eV": {"r²SCAN": 1.24, "HSE06": 2.42, "DD-PBE0": 3.53, "HISS": 3.3, "HSE06, relaxed": 2.49}, "charges": [{"charge": "0", "starting_structures": "33, of which 1 went to another place or bonding", "hydrogen_is": "H₂", "hydrogen": [{"nearest_O_Å": 2.453, "other_H_Å": 0.75, "Bader_charge_e": -0.09}, {"nearest_O_Å": 2.286, "other_H_Å": 0.75, "Bader_charge_e": 0.08}], "from_the_chosen_site_Å": 2.48, "film's_change": {"furthest_move": "O by 0.09 Å"}, "atoms_within_3.5_Å_xyz": "H -0.18 0.21 -0.26; H 0.18 -0.21 0.26; O 1.25 0.48 2.16; Ga 0.06 -1.35 -2.27; O -0.01 2.41 -1.32; O -1.12 -2.09 1.49; O -1.50 -0.36 -2.46; O 0.15 -2.71 -1.08; Zn 1.61 1.61 -2.03; O 1.57 -0.31 -2.60; Zn -1.58 1.68 -2.11; O -1.75 0.71 2.66; Ga -2.42 -0.91 2.13; Ga -1.37 -3.08 -0.02; Ga -0.04 0.37 3.36", "H's_wavenumbers_cm⁻¹": [4261, 522, 483, 379, 201, 189], "formation_energy_eV": {"r²SCAN": 0.01, "HSE06": 0.1, "DD-PBE0": 0.08, "HISS": 0.03, "HSE06, relaxed": 0.1}, "a_lower_form_one_hop_away": {"hop": "from H₂ to one H on metal and a hydroxyl", "barrier_in_r²SCAN_eV": 0.49, "formation_energy_eV": {"r²SCAN": -0.11, "HSE06": -0.08, "DD-PBE0": -0.1, "HISS": -0.15, "HSE06, relaxed": -0.07}}, "to_add_for_a_free_energy_eV": {"for its H, against 0.05 bar of H₂": {"100 °C": 0.55, "250 °C": 0.75, "400 °C": 0.94}}}], "note_on_the_runs": "A run of rough relaxations has up to four, with the time of all and the steps of the longest.", "run_times": ["rough r²SCAN relaxations of a search, in our DFT code, 11 runs (168 to 170 atoms): 40 to 567 s each on 8 vCPUs (AMD EPYC, Intel Xeon).", "relaxations with a learned potential, and not DFT (170 atoms): 5 s on one shared H100.", "r²SCAN relaxation and single point, in our DFT code, 2 runs (168 to 170 atoms): 224 to 354 s each on 8 vCPUs (AMD EPYC).", "single points in HSE06, DD-PBE0, HISS, with the search for lower states, in our DFT code, 2 runs (168 to 170 atoms): 41 to 53 s each on one H200.", "HSE06 relaxation and single point, in our DFT code, 2 runs (168 to 170 atoms): 25 to 26 s each on one H200.", "r²SCAN force constants by finite differences, in our DFT code (170 atoms): 589 s on 8 vCPUs (AMD EPYC).", "the molecule H₂ in each method, in our DFT code (2 atoms): 53 s on one H200.", "single points in r²SCAN, HSE06, DD-PBE0, HISS, with the search for lower states, in our DFT code (168 atoms): 127 s on one H200.", "single points in HSE06, with the search for lower states, in our DFT code (168 atoms): 36 s on one H200."]}